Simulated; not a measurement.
{"formula": "MgGa6", "space_group": "P4/mmm", "property": "relaxed structure and formation energy", "method": {"name": "r²SCAN", "program": "dft", "known_error": "On alloys and other crystals with few anions or none in our tests, it missed measured formation enthalpies by 0.05 eV per atom and volumes by 1.5% on average. Its competing phases and elements may have used any of our builds. Put on one zero, their energies agreed within 0.13 meV per atom in nine of ten, but about one magnetic run in fifty ended in another state."}, "notes": ["The hull is built from a list of measured and predicted phases of these elements, in the same method. Most of those were relaxed by a learned potential and then loosely by DFT, which in a few left the potential's cell as it was.", "The states at the Fermi level are averaged over about 0.1 eV.", "A label such as Ga1 counts that element's sites, in the structure's order.", "The formation energy is relative to hcp Mg and α-Ga."], "values": {"formation_energy_eV_per_atom": 0.035, "energy_above_hull_meV_per_atom": 103, "cohesive_energy_eV_per_atom": 2.64, "band_gap_eV": 0.0, "states_at_fermi_level_per_eV_per_atom": 0.34, "unenhanced_sommerfeld_coefficient_mJ_per_K2_per_mol_of_atoms": 0.81, "density_g_per_cm3": 5.68, "volume_Å3_per_atom": 18.5, "magnetic_order": "none", "dimensions_of_bonding": 3, "is_polar": false, "nearest_neighbours_Å": {"Ga–Ga": 2.72, "Mg–Ga": 2.87}, "neighbours": {"Mg": "12 Ga (4 at 2.87 and 8 at 2.94 Å) [cuboctahedron]", "Ga1": "8 Ga at 2.72 Å [distorted cube]", "Ga2": "4 Mg at 2.87 Å and 8 Ga at 2.94 Å [cuboctahedron]", "Ga3": "8 Ga (2 at 2.72, 4 at 2.87 and 2 at 2.94 Å) and 2 Mg at 2.94 Å"}, "lowest_mixture_of_other_formulas": [{"formula": "Mg2Ga5", "space_group": "I4/mmm", "share_of_atoms": 0.5, "formation_energy_eV_per_atom": -0.137, "structure_is_from": "the Materials Project"}, {"formula": "Ga", "share_of_atoms": 0.5}], "energy_above_that_mixture_meV_per_atom": 103}, "structure": {"cell": {"a": 4.054, "c": 7.879}, "sites": [["Mg", "1a", 0, 0, 0], ["Ga", "1b", 0, 0, 0.5], ["Ga", "1c", 0.5, 0.5, 0], ["Ga", "4i", 0, 0.5, 0.2705]], "relaxed_in": "r²SCAN", "before_relaxation": {"source": "a calculated one from the Alexandria database", "space_group": "P4/mmm", "cell": {"a": 4.252, "c": 7.625}, "sites": [["Mg", "1a", 0, 0, 0], ["Ga", "1b", 0, 0, 0.5], ["Ga", "1c", 0.5, 0.5, 0], ["Ga", "4i", 0, 0.5, 0.2749]]}}, "notes_on_the_results": {"notes": ["DFT reaches this structure both by itself and after a learned potential has taken the relaxation's first steps. No distortion of lower symmetry was looked for, except any that an order of spins or orbitals brings, so the crystal may be unstable against one.", "Another structure of this formula, one from Alexandria in space group P4/nbm, lies 40 meV per atom below the crystal. That structure has a formation energy of −0.005 eV per atom and 18.6 Å³ per atom, and is listed with 14 atoms in its primitive cell. On its own mesh of k-points, that structure's gap is zero in r²SCAN.", "No moments survive from a start with parallel spins."]}, "run_times": {"relaxation_and_ground_state": ["The learned potential PET-MAD, first guess at the structure, which DFT may not use (7 atoms): 15 s on 4 vCPUs (AMD EPYC).", "r²SCAN single point, 5 runs (7 atoms): from 6 s (294 k-points, light settings) to 12 s (64 k-points, spin-polarised) on 4 vCPUs, summing to 42 s.", "r²SCAN relaxation, 2 runs (7 atoms): 12 s (100 k-points, 12 steps) and 15 s (294 k-points, 8 steps) on 4 vCPUs (AMD EPYC).", "r²SCAN relaxation (7 atoms, 648 k-points, 4 steps): 6 s on 16 vCPUs (AMD EPYC).", "r²SCAN single point with band energies (7 atoms, 384 k-points, bands at 160 k-points): 23 s on 4 vCPUs (Intel Xeon).", "Together these used 8.7 vCPU-minutes."]}}